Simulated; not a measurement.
{"formula": "CaPd2Al2", "space_group": "P4/nmm", "property": "Bader charges", "method": {"name": "r²SCAN, with Bader's analysis of the density", "program": "our DFT code", "known_error": "In our tests on over 100 crystals, our DFT code's and VASP's mean charges of an element differed by 0.01 e in the median, and by about 0.3 e at most, in perchlorates, where our DFT code's match a calculation with all the electrons."}, "notes": ["Sites are numbered by element in the order of the structure's list, and are given only where an element's atoms differ by 0.05 e or more.", "A Bader charge is not an oxidation state: in a salt it's usually smaller, and in an alloy it also counts how the atoms share the space.", "Our own script averages the atoms' charges, and gives any maximum of the density on a bond between two like atoms of a non-metal or metalloid to those atoms.", "Electrons between the atoms, as in an electride, count as an atom's unless the density has a maximum there."], "values": {"mean_charges_e": {"Ca": 1.44, "Pd": -2.22, "Al": 1.51}, "charges_of_unlike_sites_e": {"Pd1": -1.72, "Pd2": -2.73, "Al1": 1.46, "Al2": 1.55}, "mean_basin_volumes_Å3": {"Ca": 13.9, "Pd": 30.3, "Al": 9.9}}, "structure": {"origin_choice": 2, "cell": {"a": 4.33, "c": 10.07}, "sites": [["Ca", "2c", 0.25, 0.25, 0.2455], ["Pd", "2a", 0.75, 0.25, 0], ["Pd", "2c", 0.25, 0.25, 0.6318], ["Al", "2b", 0.75, 0.25, 0.5], ["Al", "2c", 0.25, 0.25, 0.8777]], "relaxed_in": "r²SCAN", "starting_structure": "a calculated one from the Alexandria database"}, "ground_state": {"method": "r²SCAN", "program": "our DFT code", "energy_above_hull_meV_per_atom": 29, "magnetic_order": "none"}, "run_times": {"this_property": ["Our DFT code, r²SCAN single point with Bader charges (10 atoms, 486 k-points): 29 s on 4 vCPUs (AMD EPYC)."]}}